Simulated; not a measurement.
{"formula": "NaGdPdO3", "space_group": "C2/m", "property": "refractive index and optical absorption", "method": {"name": "r²SCAN by independent particles, moved to HSE06's gap, without excitons, local fields, phonons or spin–orbit coupling", "program": "dft", "known_error": "We have no test on magnets, and in our tests on 54 other crystals with direct gaps over 1.2 eV, it missed the refractive index measured below the gap by 3% on average."}, "notes": ["The onsets share the error of HSE06's gap. We have no test on such crystals, and in our tests on nine compounds of Pd, Pt or Ir without moments, none an oxide, fluoride or chloride, HSE06 missed the measured gap by 0.3 eV on average, either way.", "Coordinates of k are in the reciprocal axes of the conventional cell.", "The remaining notes are on the crystal's structure and ground state.", "r²SCAN can choose the wrong magnetic order, or give one to a crystal that really has none."], "caution": "Some of these results are doubtful; see the notes after them.", "structure": {"cell": {"a": 12.859, "b": 3.879, "c": 6.671, "beta": 105.58}, "sites": [["Na", "4i", 0.1514, 0, 0.0739], ["Gd", "4i", 0.1503, 0, 0.5866], ["Pd", "4i", 0.4965, 0, 0.758], ["O", "4i", 0.0049, 0, 0.2869], ["O", "4i", 0.3306, 0, 0.6483], ["O", "4i", 0.3402, 0, 0.1951]], "relaxed_in": "r²SCAN", "starting_structure": "a guess, made by putting other elements into a structure that a learned potential had relaxed, and scaling its cell"}, "values": {"refractive_index_at_long_wavelengths": 2.25, "electronic_permittivity": 5.04, "refractive_index_at_589_nm": 2.38, "refractive_index_at_589_nm_by_polarisation": {"at 6° from c": 2.15, "nearly perpendicular to the bc plane": 2.35, "along b": 2.62}, "birefringence_at_long_wavelengths": 0.343, "birefringence_at_589_nm": 0.47, "abbe_number": null, "onset_of_direct_absorption_at_1_per_μm_eV": 2.88, "onset_above_band_gap_eV": 0.6, "onset_of_direct_absorption_at_10_per_μm_eV": 3.38, "direct_absorption_at_589_nm_per_μm": 0, "efficiency_of_an_ideal_solar_cell_0.5_μm_thick_by_direct_absorption_percent": 5.4}, "ground_state": {"method": "r²SCAN", "program": "dft", "energy_above_hull_meV_per_atom": 57, "magnetic_order": "antiferromagnetic"}, "notes_on_the_results": {"notes": ["Every transition is moved up by 1.42 eV, which makes the least direct gap 2.66 eV, as in HSE06. The band gap in HSE06 is 2.28 eV, and without phonons nothing is absorbed between the two.", "The transition across r²SCAN's least direct gap, at the zone-boundary point k = (1, 0, 0), is forbidden or nearly so: its Kane energy 2|p|²/m is under 0.01 eV. The first transition at that point whose mean Kane energy is 1 eV or more lies 1.01 eV higher.", "Some polarisation reaches 1 per μm at 2.75 eV, and at 3.02 eV all of them do, a spread of 0.27 eV. The first polarisation lies at 8° from c and the last at 47° from a, 66° apart.", "Up to 10 eV, the mean ε₂, smoothed by 0.1 eV, has peaks of 3.5 at 4.1 eV, 5.8 at 4.8 eV and 5.3 at 7.5 eV.", "The mean index rises by 0.1349 from 656 to 486 nm, for an Abbe number of 10.2, which doesn't count, since the crystal absorbs at or near those wavelengths.", "Sunlight (AM1.5G) offers 9.3 mA/cm² above the band gap of 2.28 eV, of which a film 500 nm thick on a mirror, with no reflection at its front, absorbs 3.0 by direct transitions. With only the radiative loss of a perfect absorber with that gap, a film's efficiency would be 5.4%. With so indirect a gap a real film also absorbs with a phonon's help, as silicon does, and could be far more efficient. That is as uncertain as the absorption near the edge.", "The shift exceeds the gap that it corrects, so the strength of the absorption near the edge is uncertain. Where that absorption is strong, the index is uncertain too, even at long wavelengths. In a magnet one shift for all transitions is crude, and those within an ion's own shell, which colour many such crystals, are missing. r²SCAN misplaces the f levels of Gd, so the transitions from or to them are unreliable.", "The remaining notes are on the crystal's structure and ground state.", "At its size, the gap in r²SCAN is typically 20 to 40% too narrow, by our tests, and can be under half the real one."]}, "run_times": {"this_property": ["HSE06 single point with band energies (12 atoms, 60 k-points, bands at 4 k-points, spin-polarised): 47 s on 16 vCPUs (Intel Xeon).", "r²SCAN single point with independent-particle optics (12 atoms, 240 k-points, 120-point k-mesh for the optics, 133 bands, k·p interpolation between the k-points, spin-polarised): 1.8 min on 16 vCPUs (Intel Xeon).", "r²SCAN single point with independent-particle optics (12 atoms, 240 k-points, 1 k-point for the optics, 50 empty bands, spin-polarised): 1.8 min on 16 vCPUs (Intel Xeon).", "Together these used 69 vCPU-minutes."]}}